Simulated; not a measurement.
{"formula": "HfRhSn", "space_group": "P-62m", "property": "optical response and colour of a metal", "method": {"name": "r²SCAN", "program": "dft", "known_error": "In our tests on 21 metals, its reflectance near 633 nm missed the measured one by 4 percentage points in the median, but by 19 to 28 in copper, TiN and AuAl₂, and in an earlier test by 38 in VN."}, "notes": ["The spectrum is that of independent particles, without local fields or spin–orbit coupling. The free electrons' damping isn't calculated, but taken as 0.1 eV. The transitions between bands are smeared by 0.1 eV, and their lifetimes, which would smooth peaks and dips, are left out.", "A reflectance is a flat surface's at normal incidence, and the colour is that of its mirror reflection in daylight. They and ε are means over polarisations. The film is free-standing and has that mean ε, and the sunlight is AM1.5G. The sphere is far smaller than the wavelength, and a value for a range is a mean over photon energy.", "The lowest plasmon is taken as the first energy at which ε₁ rises through zero with an ε₂ under 2, or under 5 if that zero is sharp. The strongest peak of energy loss can lie far higher. Over 8 eV ε₁ often grazes zero, so the plasmon can be many eV wide, and another zero could have counted. Its energy hasn't been tested against measurement.", "The remaining notes are on the crystal's structure and ground state.", "A real form can lie above another if it is made at high pressure or temperature. DFT can also misrank two forms, as r²SCAN puts rutile above anatase, and hcp Co above bcc."], "caution": "Some of these results are doubtful; see the notes after them.", "structure": {"cell": {"a": 7.345, "c": 3.597}, "sites": [["Hf", "3f", 0.3956, 0, 0], ["Rh", "1a", 0, 0, 0], ["Rh", "2d", "1/3", "2/3", 0.5], ["Sn", "3g", 0.7312, 0, 0.5]], "relaxed_in": "r²SCAN", "starting_structure": "a calculated one from the Materials Project"}, "values": {"unscreened_plasma_energy_of_free_electrons_eV": 2.86, "least_unscreened_plasma_energy_over_polarisations_eV": 0.81, "polarisation_of_plasmon_and_onset": "along c", "lowest_plasmon_eV": 16.41, "interband_onset_eV": null, "reflectance_percent": {"450 nm": 51, "550 nm": 52, "633 nm": 49, "650 nm": 48}, "permittivity_at_633_nm": {"ε1": 17, "ε2": 20}, "interband_ε2": {"0.5 eV": 4.0, "0.75 eV": 9.8, "1 eV": 14, "1.25 eV": 26, "1.5 eV": 18, "2 eV": 20, "3 eV": 18, "5 eV": 12}, "colour_CIELAB": {"L*": 77, "a*": -3, "b*": 0, "C*": 3}, "sunlight_absorbed_by_an_opaque_piece_percent": 49, "daylight_through_a_10_nm_film_percent": 18, "width_of_hyperbolic_range_eV": 0.41, "absorption_of_a_small_sphere_in_water_um2_per_um3": {"400 to 700 nm": 9.3, "700 to 1350 nm": 4.0}, "mean_interband_ε2_from_800_to_2500_nm": 16}, "ground_state": {"method": "r²SCAN", "program": "dft", "energy_above_hull_meV_per_atom": 17, "magnetic_order": "none"}, "notes_on_the_results": {"notes": ["The free electrons' plasma energy is 2.86 eV (0.8 across c and 4.8 along c). The plasmon is given for light polarised along c, where the crystal conducts best. That polarisation's ε₁ first rises through zero at 0.91 eV, but with an ε₂ of 16 that is too damped to count as a plasmon. The lowest zero that is sharp, or has little loss, is the plasmon at 16.41 eV.", "Up to 8 eV, the mean ε₂ of the transitions between bands has local peaks of 27 at 1.3 eV, 24 at 2.4 eV and 20 at 3.6 eV. For light polarised along c, the ε₂ of the transitions between bands is already over 1 at 0.3 eV, the lowest energy that is looked at, so no onset is given. A clear window, in which it stays under 1 just above the plasmon, is looked for only where the plasmon lies under 5 eV.", "At 633 nm, depending on the polarisation, it reflects 51% across c and 43% along c, a contrast of 8 points.", "Between 0.5 and 5 eV, a small sphere of it in water absorbs with its most prominent peak at 1.52 eV, where its cross-section for each volume is 6.0 μm² per μm³ and ε is 3.3 + 14i for the polarisation that absorbs most. By 5 eV that cross-section has risen further, to 45. The sphere's plasmon needs ε₁ near −3.5 and a small ε₂.", "From 0.3 eV, the lowest energy that is looked at, to 0.71 eV the crystal is hyperbolic: ε₁ is negative for one polarisation and positive for another, and in both larger in size than ε₂. The loss matters least at 0.44 eV, where ε is 31 + 2.7i across c and −87 + 31i along c. Its upper end is set by the negative ε₁, and just beyond it ε is −14 + 15i along c.", "Its free electrons move almost only along one direction. Such a metal often opens a gap by a Peierls distortion, which needs a larger cell or less symmetry than the relaxation allows.", "The remaining notes are on the crystal's structure and ground state.", "The crystal lies 17 meV per atom above another structure of this formula, one from the Materials Project in space group P-62c."]}, "run_times": {"this_property": ["r²SCAN single point with independent-particle optics (9 atoms, 432 k-points, 80 empty bands): 55 min on 4 vCPUs (AMD EPYC)."]}}